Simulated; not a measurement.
{"formula": "La6Sn2Ge", "space_group": "Amm2", "property": "Bader charges", "method": {"name": "r²SCAN, with Bader's analysis of the density", "program": "our DFT code", "known_error": "In our tests on over 100 crystals, our DFT code's and VASP's mean charges of an element differed by 0.01 e in the median, and by about 0.3 e at most, in perchlorates, where our DFT code's match a calculation with all the electrons."}, "notes": ["Sites are numbered by element in the order of the structure's list, and are given only where an element's atoms differ by 0.05 e or more.", "A Bader charge is not an oxidation state: in a salt it's usually smaller, and in an alloy it also counts how the atoms share the space.", "Our own script averages the atoms' charges, and gives any maximum of the density on a bond between two like atoms of a non-metal or metalloid to those atoms.", "Electrons between the atoms, as in an electride, count as an atom's unless the density has a maximum there.", "The values leave out spin–orbit coupling."], "caution": "The crystal's structure or ground state is in some doubt; see the notes after the results.", "structure": {"cell": {"a": 4.533, "b": 14.74, "c": 8.73}, "sites": [["La", "2a", 0, 0, 0], ["La", "2b", 0.5, 0, 0.2628], ["La", "4d", 0, 0.1059, 0.5809], ["La", "4e", 0.5, 0.2012, 0.9235], ["Sn", "4d", 0, 0.1822, 0.2148], ["Ge", "2b", 0.5, 0, 0.7585]], "relaxed_in": "r²SCAN", "starting_structure": "a calculated one from the Alexandria database"}, "values": {"mean_charges_e": {"La": 0.95, "Sn": -1.87, "Ge": -1.94}, "charges_of_unlike_sites_e": {"La1": 0.78, "La2": 0.76, "La3": 0.87, "La4": 1.2}, "mean_basin_volumes_Å3": {"La": 28.8, "Sn": 42.2, "Ge": 34.6}}, "ground_state": {"method": "r²SCAN", "program": "our DFT code", "energy_above_hull_meV_per_atom": 44, "magnetic_order": "ferromagnetic", "kind_of_order_is_decided_in_this_method": false}, "notes_on_the_results": {"notes": ["The remaining notes are on the crystal's structure and ground state.", "Started from a learned potential's guess instead, DFT relaxes the crystal into another form, with space group P-62m and 33.58 Å³ per atom, which is 44 meV per atom lower.", "The crystal lies 44 meV per atom above another structure of this formula, one from Alexandria in space group P-62m.", "DFT often gives a metal weak moments that the real one lacks, so this one's may not be real."]}, "run_times": {"this_property": ["Our DFT code, r²SCAN single point with Bader charges (9 atoms, 324 k-points, spin-polarised): 1.9 min on 16 vCPUs (AMD EPYC)."]}}